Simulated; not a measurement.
{"formula": "SrWO4", "space_group": "I4_1/a", "property": "point defect", "of": {"defect": "interstitial Sr"}, "method": {"name": "HSE06 supercell at one k-point, with the atoms held where r²SCAN left them after a search in PBEsol, and corrected for its size", "program": "VASP 6.6.1, with our DFT code for the band gap and the permittivities, and pydefect 0.10.1 for the correction", "known_error": "This sort of defect wasn't checked systematically, but donors' levels deeper than 0.1 eV were 0.3 eV from measured ones on average, and anion vacancies' 0.5 eV."}, "notes": ["Charges from +2 to −2 were calculated, in a supercell of 60 atoms whose images lie 10.5 Å apart. There, at one k-point, VASP relaxed twelve defect structures with PBEsol, and then, with r²SCAN, the best at each charge that the defect held. A relaxation stops, often at its first step in the second functional, once it is predicted to gain under 4 meV more in the first or 8 meV in the second, and that gain is counted. One that runs out of steps may have up to 50 meV left. The size correction (after Kumagai and Oba) uses a static permittivity of 7.6 to 9.2 by axis.", "The remaining notes are on the crystal's structure and ground state.", "In a wide-gap oxide of Ti, V, Nb, Ta, Mo or W, the gap in r²SCAN is typically 0 to 15% below the measured edge of absorption, by our tests."], "caution": "Some of these results are doubtful; see the notes after them.", "structure": {"origin_choice": 2, "cell": {"a": 5.431, "c": 11.936}, "sites": [["Sr", "4a", 0, 0.25, 0.125], ["W", "4b", 0, 0.25, 0.625], ["O", "16f", 0.1411, 0.015, 0.7076]], "relaxed_in": "r²SCAN", "starting_structure": "a calculated one from the Materials Project"}, "values": {"stable_charges": null, "transition_levels": null}, "ground_state": {"method": "r²SCAN", "program": "our DFT code", "energy_above_hull_meV_per_atom": 0, "magnetic_order": "none"}, "notes_on_the_results": {"notes": ["VASP then ran HSE06 on five of the defect's structures and on the perfect cell, with the atoms held. Those are the states that were stable in r²SCAN or might become so, and the hybrid hasn't tested any other charge. The valence-band top is the perfect cell's highest level, moved by r²SCAN's step from its k-point to the true top, and the gap of 6.0 eV is HSE06's by our DFT code. These values leave out spin–orbit coupling, which narrows the ground state's gap by 0.05 eV.", "Its levels in HSE06 aren't settled, since not every run finished soundly.", "Counting from the valence-band top, the study from r²SCAN's energies, in the same gap, has (+2/+1) at 4.04 eV; (+1/0) at 4.82 eV; (0/−1) at 5.20 eV; (−1/−2) at 5.98 eV. Not all of that study's levels are settled.", "These further numbers aren't settled. By HSE06's own states, at +2, +1, −1 and −2, (+2/+1) lies 2.04 eV below the conduction-band bottom, and (+1/−1) lies 1.02 eV below the conduction-band bottom.", "Only a few of its possible places were calculated, so a lower one may have been missed."]}, "run_times": {"this_property": ["Our DFT code, r²SCAN single point (12 atoms, 75 k-points): 4 s on 4 vCPUs (AMD EPYC).", "Our DFT code, HSE06 single point with band energies (12 atoms, 32 k-points, bands at 1 k-point): 25 s on 16 vCPUs (AMD EPYC).", "Our DFT code, r²SCAN single point with band energies (12 atoms, 128 k-points, bands at 4 k-points): 10 s on 4 vCPUs (Intel Xeon).", "Our DFT code, r²SCAN DFPT Γ-point phonons, permittivity and Born charges with their ground state (12 atoms, 75 k-points): 3.2 min on 16 vCPUs (AMD EPYC).", "pydefect, finite-size charge corrections, 17 runs: 2 to 3 s each on 4 vCPUs (AMD EPYC), summing to 39 s.", "Its runs, timed or not, include those on the perfect crystal, and the semilocal search for the defect's structures."]}}